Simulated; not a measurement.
{"formula": "Sm3BeCrS7", "space_group": "P6_3", "property": "refractive index and optical absorption", "method": {"name": "r²SCAN by independent particles, moved to HSE06's gap, without excitons, local fields, phonons or spin–orbit coupling", "program": "our DFT code", "known_error": "We have no test on magnets or with 4f electrons held in the core, and in our tests on 54 other crystals with direct gaps over 1.2 eV, it missed the refractive index measured below the gap by 3% on average."}, "notes": ["In a magnet one shift for all transitions is crude, and those within an ion's own shell, which colour many such crystals, are missing. The 4f electrons of Sm are held in the core, so every transition from or to them is missing, and the real crystal can absorb light below these onsets.", "HSE06 can open a false gap in a magnetic chalcogenide, pnictide or intermetallic compound of V, Cr, Fe, Co or Ni that is really a metal, or make a real gap far too wide: in one of our tests three times the measured one.", "The onsets share the error of HSE06's gap. In our tests on 44 magnetic insulators of 3d metals, HSE06 missed the measured gap, mostly an edge of absorption, by 0.7 eV on average, and was usually too wide.", "The remaining notes are on the crystal's structure and ground state.", "Sm is calculated as trivalent, with its 4f electrons held in the core, so their moment and levels are left out. Its PAW file is pslibrary's, regenerated with an added f projector that was set by agreement with VASP.", "Sm's empty 4f level may really lie below the conduction band, and narrow the gap.", "r²SCAN can choose the wrong magnetic order, or give one to a crystal that really has none."], "caution": "The crystal's structure or ground state is in some doubt; see the notes after the results.", "structure": {"cell": {"a": 9.753, "c": 6.05}, "sites": [["Sm", "6c", 0.1538, 0.3934, 0], ["Be", "2b", "1/3", "2/3", 0.413], ["Cr", "2a", 0, 0, 0.322], ["S", "2b", "1/3", "2/3", 0.7608], ["S", "6c", 0.0906, 0.223, 0.5779], ["S", "6c", 0.1032, 0.58, 0.2832]], "relaxed_in": "r²SCAN", "starting_structure": "a calculated one from the Materials Project"}, "values": {"refractive_index_at_long_wavelengths": 2.63, "electronic_permittivity": 6.91, "refractive_index_at_589_nm": 2.94, "refractive_index_at_589_nm_by_polarisation": {"across c": 2.89, "along c": 3.03}, "birefringence_at_long_wavelengths": 0.05, "birefringence_at_589_nm": 0.135, "abbe_number": null, "onset_of_direct_absorption_at_1_per_μm_eV": 2.16, "onset_above_band_gap_eV": 0.05, "onset_of_direct_absorption_at_10_per_μm_eV": 2.97, "direct_absorption_at_589_nm_per_μm": 0, "efficiency_of_an_ideal_solar_cell_0.5_μm_thick_by_direct_absorption_percent": 18.8}, "ground_state": {"method": "r²SCAN", "program": "our DFT code", "energy_above_hull_meV_per_atom": 34, "magnetic_order_without_4f_moments": "antiferromagnetic"}, "notes_on_the_results": {"notes": ["Every transition is moved up by 0.64 eV, which makes the least direct gap 2.11 eV, as in HSE06. That is also its band gap, to within 0.02 eV.", "The transition across r²SCAN's least direct gap, at Γ, is weak: its Kane energy 2|p|²/m is 0.22 eV, as a mean over polarisations (0.33 across c and 0.00 along c). That is summed over the 2 transitions within about 0.03 eV of the lowest. The first transition at that point whose mean Kane energy is 1 eV or more lies 1.24 eV higher.", "The polarisations' onsets lie close together: their spread, from where one reaches 1 per μm to where all do, is 0.02 eV.", "Up to 9 eV, the mean ε₂, smoothed, has a peak of 8.9 at 6.9 eV.", "The mean index rises by 0.2029 from 656 to 486 nm, for an Abbe number of 9.6, which doesn't count, since the crystal absorbs at or near those wavelengths.", "Sunlight (AM1.5G) offers 12.4 mA/cm² above the band gap of 2.10 eV, of which a film 500 nm thick on a mirror, with no reflection at its front, absorbs 11.3. With only the radiative loss of a perfect absorber with that gap, a film's efficiency would be 18.8%.", "The remaining notes are on the crystal's structure and ground state.", "Without a U, the gap in r²SCAN of a compound with moments on an open d shell can be several times too narrow."]}, "run_times": {"this_property": ["Our DFT code, HSE06 single point with band energies (24 atoms, 36 k-points, bands at 3 k-points, spin-polarised): 14 min on 16 vCPUs (AMD EPYC).", "Our DFT code, r²SCAN single point with independent-particle optics, 2 runs (24 atoms, 96 k-points, spin-polarised): 93 s (1 k-point for the optics, 74 empty bands) and 25 min (135 empty bands) on 16 vCPUs (AMD EPYC).", "Together these used 11 vCPU-hours."]}}